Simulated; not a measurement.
{"formula": "HfRh5", "space_group": "Cmmm", "property": "relaxed structure and formation energy", "method": {"name": "r²SCAN", "program": "dft", "known_error": "On alloys and other crystals with few anions or none in our tests, it missed measured formation enthalpies by 0.05 eV per atom and volumes by 1.5% on average. Its competing phases and elements may have used any of our builds. Put on one zero, their energies agreed within 0.13 meV per atom in nine of ten, but about one magnetic run in fifty ended in another state."}, "notes": ["A learned potential took the relaxation's first steps, and DFT finished it. No distortion of lower symmetry was looked for, except any that an order of spins or orbitals brings, so the crystal may be unstable against one.", "The values with spin–orbit coupling rest on a further run, with no atom moved. All the others leave it out.", "The hull is built from a list of measured and predicted phases of these elements, in the same method. Most of those were relaxed by a learned potential and then loosely by DFT, which in a few left the potential's cell as it was.", "In our tests the cohesive energies of 22 transition metals missed by 0.4 eV per atom on average, and a compound carries its elements' errors in proportion.", "The states at the Fermi level are averaged over about 0.1 eV.", "A label such as Rh1 counts that element's sites, in the structure's order.", "The formation energy is relative to hcp Hf and fcc Rh.", "Our list of phases has no other structure of this formula, so none was compared."], "values": {"formation_energy_eV_per_atom": -0.487, "energy_above_hull_meV_per_atom": 32, "cohesive_energy_eV_per_atom": 6.08, "band_gap_eV": 0.0, "states_at_fermi_level_per_eV_per_atom": 1.17, "unenhanced_sommerfeld_coefficient_mJ_per_K2_per_mol_of_atoms": 2.77, "density_g_per_cm3": 13.1, "volume_Å3_per_atom": 14.64, "magnetic_order": "none", "formation_energy_with_spin_orbit_eV_per_atom": -0.489, "band_gap_with_spin_orbit_eV": 0.0, "states_at_fermi_level_with_spin_orbit_per_eV_per_atom": 1.17, "dimensions_of_bonding": 3, "is_polar": false, "nearest_neighbours_Å": {"Rh–Rh": 2.67, "Hf–Rh": 2.74}, "neighbours": {"Hf": "12 Rh (4 at 2.74, 4 at 2.76 and 4 at 2.79 Å) [cuboctahedron]", "Rh1": "4 Hf at 2.74 Å and 8 Rh (4 at 2.76 and 4 at 2.79 Å) [cuboctahedron]", "Rh2": "10 Rh at 2.70 to 2.76 Å and 2 Hf at 2.76 Å [cuboctahedron]", "Rh3": "10 Rh at 2.67 to 2.79 Å and 2 Hf at 2.79 Å [cuboctahedron]"}, "shortest_distances_of_other_pairs_Å": {"Hf–Hf": 3.87}, "lowest_mixture_of_other_formulas": [{"formula": "HfRh3", "space_group": "Pm-3m", "share_of_atoms": 0.667, "formation_energy_eV_per_atom": -0.779, "structure_is_from": "the Materials Project"}, {"formula": "Rh", "share_of_atoms": 0.333}], "energy_above_that_mixture_meV_per_atom": 32}, "structure": {"cell": {"a": 3.867, "b": 11.738, "c": 3.87}, "sites": [["Hf", "2a", 0, 0, 0], ["Rh", "2c", 0.5, 0, 0.5], ["Rh", "4i", 0, 0.3323, 0], ["Rh", "4j", 0, 0.1717, 0.5]], "relaxed_in": "r²SCAN", "before_relaxation": {"source": "a calculated one from the Alexandria database", "space_group": "Cmmm", "cell": {"a": 3.903, "b": 11.844, "c": 3.901}, "sites": [["Hf", "2a", 0, 0, 0], ["Rh", "2c", 0.5, 0, 0.5], ["Rh", "4i", 0, 0.3327, 0], ["Rh", "4j", 0, 0.1711, 0.5]]}}, "notes_on_the_results": {"notes": ["The relaxed crystal is itself among the listed phases, one from Alexandria.", "No lower state came from starting with parallel or opposed spins."]}, "run_times": {"relaxation_and_ground_state": ["The learned potential PET-MAD, first guess at the structure, which DFT may not use (6 atoms): 11 s on 4 vCPUs (AMD EPYC).", "r²SCAN single point, 20 runs: from 12 s (6 atoms, 378 k-points, light settings) to 47 s (12 atoms, 200 k-points, spin-polarised, light settings) on 4 vCPUs (Intel Xeon), summing to 7.4 min.", "r²SCAN relaxation (6 atoms, 400 k-points, 5 steps): 21 s on 4 vCPUs (Intel Xeon).", "r²SCAN relaxation (6 atoms, 972 k-points, 4 steps): 11 s on 16 vCPUs (Intel Xeon).", "r²SCAN single point with band energies (6 atoms, 480 k-points, bands at 375 k-points): 8 s on 16 vCPUs (Intel Xeon).", "r²SCAN single point with density of states (6 atoms, 288 k-points, 2,304-point k-mesh for the density of states): 17 s on 4 vCPUs (Intel Xeon).", "r²SCAN+SOC single point with density of states (6 atoms, 288 k-points, 2,304-point k-mesh for the density of states): 28 s on 16 vCPUs (Intel Xeon).", "Together these used 45 vCPU-minutes."]}}